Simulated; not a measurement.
{"formula": "SrGe2O5", "space_group": "C2/c", "property": "surface energy and band edges", "of": {"face": "(1 1 0)", "termination": "O, with Sr at 1.47 Å beneath it as cut"}, "method": {"name": "r²SCAN on a slab, with HSE06 for the band edges that are marked so", "program": "dft", "known_error": "In our tests on ten faces, ionisation energies were on average 0.4 eV off in HSE06 and 0.8 in r²SCAN, and up to 1.1 and 1.7 too low (MgO), and seven faces' affinities 0.3 and 0.4 eV off on average, and up to 0.9 and 1.2; the surface energy is untested."}, "notes": ["The band edges are the crystal's own, and leave out the face's states in the gap.", "The cut isn't flat, but goes round some atoms.", "The cut breaks 15.9 Sr–O (2.48 to 2.55 Å) and 5.3 Ge–O (2.01 Å) bonds per nm², for the two new faces together.", "The slab is bare and stoichiometric. A learned potential (PET-OMat) chose its cut and starting positions, from which r²SCAN relaxed it, with its middle held. A reconstruction may have been missed.", "The remaining notes are on the crystal's structure and ground state.", "The gap in r²SCAN is typically 20 to 30% too narrow, by our tests."], "values": {"surface_energy_J_per_m2": 0.98, "ionisation_energy_eV": 7.75, "electron_affinity_eV": 4.54, "ionisation_energy_hse06_eV": 8.59, "electron_affinity_hse06_eV": 4.24, "gap_at_face_eV": 2.16, "filled_surface_states_above_valence_top_eV": 1.05, "tensile_surface_stress_averaged_over_directions_N_per_m": 2.3, "outer_atoms_move_out_from_slab_middle_A": {"O": -0.28}}, "structure": {"cell": {"a": 6.701, "b": 8.995, "c": 6.923, "beta": 112.67}, "sites": [["Sr", "4e", 0, 0.3352, 0.25], ["Ge", "4a", 0, 0, 0], ["Ge", "4e", 0, 0.6918, 0.25], ["O", "4e", 0, 0.063, 0.25], ["O", "8f", 0.1008, 0.1963, 0.6], ["O", "8f", 0.1957, 0.4279, 0.9248]], "relaxed_in": "r²SCAN", "starting_structure": "a guess, made by putting other elements into another crystal's structure, and relaxing or resizing it with learned potentials", "slab": {"atoms": 48, "thickness_A": 15.3, "surface_cell": {"a": 5.61, "b": 6.92, "gamma": 103.3}}}, "ground_state": {"method": "r²SCAN", "program": "dft", "energy_above_hull_meV_per_atom": 11, "magnetic_order": "none"}, "run_times": {"this_property": ["The learned potential PET-OMat, first guess at the structure, which DFT may not use (16 atoms): 14 s on 4 vCPUs (AMD EPYC).", "The learned potential PET-OMat, screening and relaxations of candidate slabs, 3 runs (at most 128 atoms): from 1.9 min (1 face) to 14 min (14 faces) on 16 vCPUs (AMD EPYC), summing to 19 min.", "r²SCAN relaxation in a fixed cell, 6 runs (cell with vacuum): from 14 s (32 atoms, 9 k-points, 6 steps) to 72 s (48 atoms, 9 k-points, 8 steps) on 16 vCPUs, summing to 4.1 min.", "r²SCAN single point, 8 runs (cell with vacuum): from 8 s (32 atoms, 12 k-points) to 34 s (96 atoms, 9 k-points) on 16 vCPUs, summing to 2.8 min.", "r²SCAN single point, 4 runs: from 14 s (16 atoms, 60 k-points) to 34 s (32 atoms, 6 k-points, cell with vacuum) on 4 vCPUs (Intel Xeon), summing to 87 s.", "r²SCAN single point with band energies, 3 runs (cell with vacuum): from 31 s (48 atoms, 12 k-points, bands at 29 k-points) to 2.6 min (96 atoms, 6 k-points, bands at 17 k-points) on 16 vCPUs, summing to 5.0 min.", "r²SCAN single point with band energies, 2 runs (16 atoms, bands at 1 k-point): 9 s (30 k-points) and 10 s (45 k-points) on 4 vCPUs (Intel Xeon).", "HSE06 single point with band energies (16 atoms, 30 k-points, bands at 1 k-point): 7 s on 16 vCPUs (AMD EPYC).", "HSE06 single point, 3 runs (cell with vacuum): from 43 s (64 atoms, 4 k-points) to 63 s (32 atoms, 6 k-points) on 16 vCPUs, summing to 2.8 min.", "Together these used 9.1 vCPU-hours.", "These runs were for 3 cuts of its faces together."]}}